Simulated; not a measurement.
{"formula": "EuLuS2", "space_group": "R-3m", "property": "relaxed structure and formation energy", "method": {"name": "r²SCAN", "program": "dft", "known_error": "On compounds other than oxides and halides in our tests, it missed measured formation enthalpies by 0.06 eV per atom and volumes by 1.6% on average. Its competing phases and elements may have used any of our builds. Put on one zero, their energies agreed within 0.13 meV per atom in nine of ten, but about one magnetic run in fifty ended in another state."}, "notes": ["A learned potential took the relaxation's first steps, and DFT finished it. No distortion of lower symmetry was looked for, except any that an order of spins or orbitals brings, so the crystal may be unstable against one.", "The hull is built from a list of measured and predicted phases of these elements, in the same method. Most of those were relaxed by a learned potential and then loosely by DFT, which in a few left the potential's cell as it was.", "The states at the Fermi level are averaged over about 0.1 eV.", "r²SCAN puts Eu's filled 4f levels too high, which narrows the gap of a compound of divalent Eu or closes it, and its volume can be 5% too small.", "r²SCAN can choose the wrong magnetic order in a metal."], "values": {"formation_energy_eV_per_atom": -2.292, "energy_above_hull_meV_per_atom": 0, "cohesive_energy_eV_per_atom": 5.4, "band_gap_eV": 0.0, "states_at_fermi_level_per_eV_per_atom": 0.35, "unenhanced_sommerfeld_coefficient_mJ_per_K2_per_mol_of_atoms": 0.83, "density_g_per_cm3": 7.44, "volume_Å3_per_atom": 21.83, "magnetic_order": "antiferromagnetic", "kind_of_order_is_decided_in_this_method": true, "net_moment_μB_per_formula_unit": 0.0, "dimensions_of_bonding": 3, "is_polar": false, "nearest_neighbours_Å": {"Lu–S": 2.71, "Eu–S": 2.89}, "neighbours": {"Eu": "6 S at 2.89 Å [EuS₆ octahedron, angles 86 to 94°]", "Lu": "6 S at 2.71 Å [LuS₆ octahedron]", "S": "3 Lu at 2.71 Å and 3 Eu at 2.89 Å"}, "shortest_distances_of_other_pairs_Å": {"Eu–Eu": 3.93, "Lu–Lu": 3.93, "Eu–Lu": 3.98}, "lowest_mixture_of_other_formulas": [{"formula": "Eu2LuS3", "space_group": "P-3m1", "share_of_atoms": 0.5, "formation_energy_eV_per_atom": -2.341, "structure_is_from": "OQMD"}, {"formula": "EuLu2S3", "space_group": "P-3m1", "share_of_atoms": 0.5, "formation_energy_eV_per_atom": -2.213, "structure_is_from": "OQMD"}], "energy_above_that_mixture_meV_per_atom": -15}, "structure": {"cell": {"a": 3.926, "c": 19.624}, "sites": [["Eu", "3a", 0, 0, 0], ["Lu", "3b", 0, 0, 0.5], ["S", "6c", 0, 0, 0.2423]], "relaxed_in": "r²SCAN", "before_relaxation": {"source": "a calculated one from the Alexandria database", "space_group": "R-3m", "cell": {"a": 3.93, "c": 19.736}, "sites": [["Eu", "3a", 0, 0, 0], ["Lu", "3b", 0, 0, 0.5], ["S", "6c", 0, 0, 0.2424]]}}, "notes_on_the_results": {"notes": ["Through its 6 S, Eu shares edges with 6 Eu and 6 Lu, and corners with 6 Lu. Through its 6 S, Lu shares edges with 6 Eu and 6 Lu, and corners with 6 Eu.", "The formation energy is relative to distorted bcc Eu (antiferromagnetic in r²SCAN), hcp Lu (ferromagnetic in r²SCAN, unlike the real metal; the moments lower that metal by about 25 meV per Lu atom) and orthorhombic S₈.", "Learned potentials relaxed some other structures of this formula and put them higher, and DFT didn't calculate them. The nearest is in space group P4/mmm, and is estimated to lie about 90 meV per atom higher.", "The relaxed crystal is itself among the listed phases, one from Alexandria."]}, "run_times": {"relaxation_and_ground_state": ["The learned potential PET-OMat, first guess at the structure, which DFT may not use (4 atoms): 11 s on 4 vCPUs (AMD EPYC).", "r²SCAN single point, 6 runs (spin-polarised): from 6 s (4 atoms, 108 k-points) to 19 s (8 atoms, 196 k-points, light settings) on 4 vCPUs (Intel Xeon), summing to 79 s.", "r²SCAN single point, 3 runs (spin-polarised): from 8 s (16 atoms, 128 k-points, light settings) to 27 s (8 atoms, 1,568 k-points) on 16 vCPUs, summing to 51 s.", "r²SCAN relaxation (4 atoms, 500 k-points, spin-polarised, 5 steps): 21 s on 4 vCPUs (Intel Xeon).", "r²SCAN relaxation, 3 runs (spin-polarised, 4 steps): from 18 s (4 atoms, 3,136 k-points) to 40 s (8 atoms, 1,568 k-points) on 16 vCPUs (Intel Xeon), summing to 77 s.", "r²SCAN single point with band energies (8 atoms, 1,568 k-points, bands at 140 k-points, spin-polarised): 13 s on 16 vCPUs (AMD EPYC).", "Together these used 45 vCPU-minutes."]}}